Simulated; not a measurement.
{"formula": "SrTe", "space_group": "Pm-3m", "property": "Bader charges", "method": {"name": "r²SCAN+rVV10, with Bader's analysis of the density", "program": "our DFT code", "known_error": "In our tests on over 100 crystals, our DFT code's and VASP's mean charges of an element differed by 0.01 e in the median, and by about 0.3 e at most, in perchlorates, where our DFT code's match a calculation with all the electrons."}, "notes": ["A Bader charge is not an oxidation state: in a salt it's usually smaller, and in an alloy it also counts how the atoms share the space.", "Our own script averages the atoms' charges, and gives any maximum of the density on a bond between two like atoms of a non-metal or metalloid to those atoms.", "The values leave out spin–orbit coupling.", "The remaining notes are on the crystal's structure and ground state.", "A real form can lie above another if it is made at high pressure or temperature. DFT can also misrank two forms, as r²SCAN puts rutile above anatase, and hcp Co above bcc.", "Without spin–orbit coupling, a narrow gap in r²SCAN+rVV10 of a compound of Sb, Te, Hg or Tl can be too wide as well as too narrow."], "structure": {"cell": {"a": 4.052}, "sites": [["Sr", "1a", 0, 0, 0], ["Te", "1b", 0.5, 0.5, 0.5]], "relaxed_in": "r²SCAN+rVV10", "starting_structure": "a calculated one from the Materials Project"}, "values": {"mean_charges_e": {"Sr": 1.47, "Te": -1.47}, "mean_basin_volumes_Å3": {"Sr": 20.7, "Te": 45.8}}, "ground_state": {"method": "r²SCAN+rVV10", "program": "our DFT code", "energy_above_hull_meV_per_atom": 250, "magnetic_order": "none"}, "notes_on_the_results": {"notes": ["The remaining notes are on the crystal's structure and ground state.", "The crystal lies 250 meV per atom above another structure of this formula, one from the Materials Project in space group Fm-3m."]}, "run_times": {"this_property": ["Our DFT code, r²SCAN+rVV10 single point with Bader charges (2 atoms, 9×9×9 k-mesh): 3 s on 4 vCPUs (AMD EPYC)."]}}